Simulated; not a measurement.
{"formula": "CaBi2Ta2O9", "space_group": "Cmc2_1", "property": "point defect", "of": {"defect": "F on O's site", "site": ["O", "4a", 0, 0.3274, 0.4297]}, "method": {"name": "HSE06 supercell at one k-point, with the atoms held where r²SCAN left them after a search in PBEsol, and corrected for its size", "program": "VASP 6.6.1, with our DFT code for the band gap and the permittivities, and pydefect 0.10.1 for the correction", "known_error": "Twenty donors' levels were 0.13 eV from measured ones on average, but the eight deeper than 0.1 eV were 0.3 off and the worst 1.2."}, "notes": ["Only the nearest neighbours are listed, so longer bonds may be left out.", "The remaining notes are on the crystal's structure and ground state.", "With spin–orbit coupling a gap in r²SCAN is usually too narrow, so it needn't be nearer the real one than the gap without."], "caution": "Some of these results are doubtful; see the notes after them.", "structure": {"cell": {"a": 25.101, "b": 5.435, "c": 5.491}, "sites": [["Ca", "4a", 0, 0.2447, 0], ["Bi", "8b", 0.1989, 0.2213, 0.0418], ["Ta", "8b", 0.0815, 0.2525, 0.4659], ["O", "4a", 0, 0.3274, 0.4297], ["O", "8b", 0.0615, 0.0371, 0.7342], ["O", "8b", 0.0858, 0.4483, 0.1515], ["O", "8b", 0.1543, 0.1722, 0.4522], ["O", "8b", 0.251, 0.484, 0.2635]], "relaxed_in": "r²SCAN", "starting_structure": "a measured one from the Crystallography Open Database"}, "values": {"host_band_gap_eV": 4.25, "stable_charges": [1, 0], "further_charges_may_be_stable": true, "transition_levels": [{"charges": "+1/0", "above_valence_band_eV": 4.25, "below_conduction_band_eV": 0.0, "kind": "shallow donor"}]}, "ground_state": {"method": "r²SCAN", "program": "our DFT code", "energy_above_hull_meV_per_atom": 0, "magnetic_order": "none"}, "notes_on_the_results": {"notes": ["Charges from +1 to −1 were calculated, in a supercell of 112 atoms whose images lie 11.0 Å apart. There, at one mean-value k-point, away from Γ, VASP relaxed twelve defect structures with PBEsol, and then, with r²SCAN, the best at each charge that the defect held. A relaxation stops, often at its first step in the second functional, once it is predicted to gain under 4 meV more in the first or 8 meV in the second, and that gain is counted. One that runs out of steps may have up to 50 meV left. The size correction (after Kumagai and Oba) uses a static permittivity of 55 to 68 by axis. Of three sites it is on the one that is lowest at a charge of +1, by 0.01 and 0.46 eV in PBEsol. Its other charges were started only there, and on another site its levels may differ. Of the five sites that O has, only three were calculated.", "VASP then ran HSE06 on two of the defect's structures and on the perfect cell, with the atoms held. Those are the states that were stable in r²SCAN or might become so, and the hybrid hasn't tested any other charge. The valence-band top is the perfect cell's highest level, moved by r²SCAN's step from its k-point to the true top, and the gap of 4.3 eV is HSE06's by our DFT code. These values leave out spin–orbit coupling, which narrows the ground state's gap by 0.15 eV.", "As the Fermi level rises through the gap, the defect's charge goes from +1 to 0. (+1/0) is shallow: no deeper state of its electron was found, and a hydrogen-like model with a calculated band mass of 0.83 free-electron masses binds it by under 0.01 eV. No negative state was found to be stable in the gap (but no starting structure put a second electron into the first one's distortion).", "Counting from the valence-band top, the study from r²SCAN's energies, in the same gap, has (+1/0) at 4.18 eV. That study's energy at a charge of 0 isn't plain r²SCAN's, whose self-interaction tends to spread a carrier. The trapped electron's energy is taken from its orbital, as calculated in the same structure without that carrier. Not all of that study's levels are settled.", "At a charge of +1, it has 2 Ta at 2.28 Å, 2 Ca at 2.38 to 2.46 Å and 7 O at 2.66 to 2.77 Å, where O had 2 Ta at 2.10 Å, 2 Ca at 2.36 to 2.40 Å and 7 O at 2.72 to 2.77 Å.", "At a charge of 0, HSE06 leaves a force of 1.0 eV/Å, net of any in the perfect cell, on an atom of a localised state that misses being stable by 0.14 eV, so that state might gain up to some tenths of an eV by relaxing.", "At a charge of −1 the extra electrons spread widely from each of the search's usual starting structures that settled in PBEsol, whose conduction band lies too low. So four distorted starting structures were relaxed again at a k-point where that band lies 0.36 eV higher. None gave a settled structure with those electrons localised in the gap. A DX centre isn't ruled out.", "A shallow level's depth isn't the hybrid's own, since the model takes its mass and permittivity from the study in r²SCAN. In such a compound of Bi and Ta, HSE06's gap may be too wide as well as too narrow, and the levels' depths err with it.", "The remaining notes are on the crystal's structure and ground state.", "Learned potentials relaxed some other structures of this formula and put them higher, and DFT didn't calculate them, so one may still be lower.", "Without spin–orbit coupling, a wide gap in r²SCAN of an oxide of Bi is typically within about 10% of the measured edge of absorption."]}, "run_times": {"this_property": ["Our DFT code, r²SCAN single point (28 atoms, 36 k-points): 22 s on 4 vCPUs (AMD EPYC).", "Our DFT code, HSE06 single point with band energies (28 atoms, 20 k-points, bands at 2 k-points): 2.3 min on 16 vCPUs (AMD EPYC).", "Our DFT code, r²SCAN single point with band energies (28 atoms, 72 k-points, bands at 4 k-points): 21 s on 16 vCPUs (AMD EPYC).", "Our DFT code, r²SCAN DFPT Γ-point phonons, permittivity and Born charges with their ground state (28 atoms, 36 k-points, further k-points of its own for the field's response): 5.5 min on 4 vCPUs (Intel Xeon 6975P-C).", "Our DFT code, r²SCAN DFPT Γ-point phonons with their ground state (28 atoms, 100 k-points): 2.7 min on 16 vCPUs (AMD EPYC).", "pydefect, finite-size charge corrections, 15 runs: 2 to 3 s each on 4 vCPUs (AMD EPYC), summing to 41 s.", "Its runs, timed or not, include those on the perfect crystal, and the semilocal search for the defect's structures."]}}